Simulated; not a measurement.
{"formula": "Ti5Mn4Al", "space_group": "P4/mmm", "property": "Bader charges", "method": {"name": "r²SCAN, with Bader's analysis of the density", "program": "our DFT code", "known_error": "In our tests on over 100 crystals, our DFT code's and VASP's mean charges of an element differed by 0.01 e in the median, and by about 0.3 e at most, in perchlorates, where our DFT code's match a calculation with all the electrons."}, "notes": ["Sites are numbered by element in the order of the structure's list, and are given only where an element's atoms differ by 0.05 e or more.", "A Bader charge is not an oxidation state: in a salt it's usually smaller, and in an alloy it also counts how the atoms share the space.", "Our own script averages the atoms' charges, and gives any maximum of the density on a bond between two like atoms of a non-metal or metalloid to those atoms.", "Electrons between the atoms, as in an electride, count as an atom's unless the density has a maximum there.", "The remaining notes are on the crystal's structure and ground state.", "r²SCAN can give a metal moments that are too large, or that the real one lacks, and can choose the wrong order."], "caution": "The crystal's structure or ground state is in some doubt; see the notes after the results.", "structure": {"cell": {"a": 3.037, "c": 15.271}, "sites": [["Ti", "1a", 0, 0, 0], ["Ti", "2g", 0, 0, 0.2019], ["Ti", "2g", 0, 0, 0.386], ["Mn", "2h", 0.5, 0.5, 0.098], ["Mn", "2h", 0.5, 0.5, 0.2991], ["Al", "1d", 0.5, 0.5, 0.5]], "relaxed_in": "r²SCAN", "starting_structure": "a calculated one from the Alexandria database"}, "values": {"mean_charges_e": {"Ti": 1.09, "Mn": -1.18, "Al": -0.75}, "charges_of_unlike_sites_e": {"Ti1": 1.06, "Ti2": 1.14, "Ti3": 1.05, "Mn1": -1.06, "Mn2": -1.29}, "mean_basin_volumes_Å3": {"Ti": 10.7, "Mn": 17.2, "Al": 18.6}}, "ground_state": {"method": "r²SCAN", "program": "our DFT code", "energy_above_hull_meV_per_atom": 22, "magnetic_order": "ferrimagnetic", "kind_of_order_is_decided_in_this_method": false}, "notes_on_the_results": {"notes": ["The remaining notes are on the crystal's structure and ground state.", "The magnetic order is undecided, since the lowest states are too close to rank with confidence."]}, "run_times": {"this_property": ["Our DFT code, r²SCAN single point with Bader charges (10 atoms, 676 k-points, spin-polarised): 33 s on 16 vCPUs (AMD EPYC)."]}}